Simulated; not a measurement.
{"material": "amorphous SiO₂/largely crystalline HfO₂ with an oxide layer of 75% Be and 25% Y", "family": "dipole layers between amorphous silica and largely crystalline hafnia", "design": {"dopant": "Be", "codopant": "Y", "share": 25}, "added_cations_1e14_per_cm2": {"Be": 5.44, "Y": 1.81}, "method": "Learned potentials made this structure. NEP89 quenched the two films, and PET-MAD relaxed them, and then, with every mass set to 25 u, melted the middle of the stack at 5000 K, held it at 3200 K for 4.5 ps, cooled it to 1400 K in 9 ps and then to 100 K, and relaxed it. r²SCAN at 500 eV (PAW, Γ point, dipole correction) then relaxed it for up to 12 steps, towards 0.12 eV/Å. Atoms tagged 0 stayed where the potentials put them, and those tagged 2 moved as one body. The undoped stacks' and crystalline oxides' values were calculated beforehand in the DFT code, with the same PAW files. A threshold shift is the vacuum step of a blank, which is the same stack with a layer of HfO₂, less this stack's.", "check_against_measurements": "This method missed its check: for six elements, differences between mean shifts were 0.32 V off, where 0.25 was allowed and predicting no change gives 0.44. That supports a large change's direction, and not its size. The other quantities are unchecked. No measured shift was compared for Be. Measured with Y alone, in other stacks: −0.14 V for 0.1 nm of its oxide, and −0.22 V for 0.7 nm (Zheng et al., IEEE Transactions on Electron Devices, 2022).", "limits": "There is no silicon channel, gate metal or fixed charge, and the layer was put at the interface by hand. The potentials have no explicit long-range electrostatics. PET-MAD's energies favour large dipoles more than r²SCAN's do, so it probably exaggerates differences between layers. The slab's free faces can set its gap. The melt's height is fixed by an assumed volume for each oxide, which the added thickness mostly repeats.", "note": "This is one small glass. Its step scatters from glass to glass by 0.6 to 1.2 V, depending on the layer, so only the mean of many is a prediction. A state's shares are as the DFT code divides it among the atoms, and another division would give other shares.", "zero_of_the_shifts": "The blank only adds HfO₂ to HfO₂, which should shift nothing, yet its vacuum step lies 0.26 ± 0.05 V from that of the stack with no layer, for an unknown cause. So the zero of these shifts is unsure by about that much, and those from the blank were mostly more negative than the measured ones. This layer's mean shift is negative from the blank and positive from the stack with no layer, so the calculation doesn't show which way it moves a threshold.", "threshold_shift_of_all_cells_V": {"mean": -0.084, "standard_error": 0.073, "cells": 128, "mean_from_the_stack_with_no_layer": 0.18}, "r2SCAN": {"vacuum_step_hafnia_less_silica_eV": -2.049, "slab_gap_eV": 4.173, "highest_filled_state_shares": {"Si": 0.04, "O": 0.94, "Hf": 0.0, "Be": 0.02, "Y": 0.0}, "lowest_empty_state_shares": {"Si": 0.0, "O": 0.4, "Hf": 0.6, "Be": 0.0, "Y": 0.0}, "threshold_shift_V": 0.136, "largest_force_left_eV_per_angstrom": 0.033, "dopants": {"Be": {"effective_coordination_number": 2.99, "oxygen_bond_angstrom": 1.577, "share_of_its_oxygens_on_Si": 0.56, "share_of_its_oxygens_on_Hf": 0.5}, "Y": {"effective_coordination_number": 5.89, "oxygen_bond_angstrom": 2.281, "share_of_its_oxygens_on_Si": 0.25, "share_of_its_oxygens_on_Hf": 0.83}}, "Si_O_Si_bridges": 42, "oxygens_on_one_Si": 12, "O_O_bonds": 0}, "structure_from_the_learned_potentials": {"cell_angstrom": [10.5, 10.5, 28.0], "elements": "Si Si O O O O Si Si O Si Si Si O O Si O O O O O Si Si Si O Si Si O O Si Si O Si O O O O O Si Si O O O O O O O O O O O Si O Si O O O Si O O O Si O O O O O O O O Si Si O O O O O O O O Hf Hf O Hf Hf O O Hf O O Hf Hf O O O Hf O O O O O O O Hf O O Hf Hf Hf Hf O O Hf Hf O O O Hf Hf O O O O O O Hf O O Hf Hf O O O O Hf O O Hf O O O Hf O Hf O Be Y Be O O O O Be O Y O Be O Be O Be O", "tags": "01010001011101111101010101100000111011110001101110110101101000011001101012222211222222211221121212121111111222211221222111212212121221111122111111111111111111111", "positions_angstrom": [[0.085, 1.847, 6.277], [1.064, 8.33, 9.416], [5.733, 1.923, 8.94], [1.834, 4.252, 10.075], [9.48, 2.924, 5.646], [9.494, 8.159, 6.217], [8.336, 3.964, 6.273], [0.757, 9.549, 12.188], [6.788, 7.422, 5.987], [2.937, 3.697, 11.108], [6.881, 2.21, 10.006], [2.808, 1.322, 13.198], [6.843, 3.628, 5.698], [3.55, 7.54, 11.87], [4.814, 8.342, 11.202], [6.968, 3.798, 10.311], [5.605, 4.723, 16.81], [1.427, 9.282, 10.681], [8.656, 5.58, 6.168], [4.745, 6.449, 13.891], [0.212, 9.227, 6.568], [0.328, 4.776, 10.245], [4.4, 2.756, 8.545], [2.496, 2.516, 12.125], [8.275, 7.118, 6.649], [9.102, 6.686, 9.428], [0.742, 8.104, 12.984], [4.267, 8.167, 5.206], [3.259, 9.254, 5.956], [3.869, 7.798, 8.324], [1.657, 8.867, 5.845], [5.261, 3.991, 5.959], [6.499, 5.42, 12.354], [8.265, 6.007, 10.621], [0.364, 5.626, 11.606], [4.216, 2.88, 5.334], [4.899, 9.938, 11.385], [5.688, 0.506, 12.325], [6.745, 4.01, 15.864], [3.975, 3.151, 10.027], [1.594, 2.156, 5.728], [10.28, 0.24, 6.081], [2.362, 7.375, 8.752], [4.815, 7.988, 9.63], [4.464, 1.099, 13.231], [8.092, 7.309, 8.269], [8.287, 1.647, 9.412], [3.61, 4.882, 11.982], [9.909, 3.45, 10.081], [3.715, 9.208, 7.526], [7.646, 4.724, 11.44], [6.118, 7.903, 12.063], [5.203, 6.975, 5.885], [8.556, 3.881, 12.457], [8.313, 3.641, 7.853], [7.297, 7.227, 14.323], [6.207, 6.75, 13.193], [0.012, 2.103, 7.879], [10.133, 7.784, 10.014], [4.516, 6.73, 7.325], [3.172, 1.799, 6.005], [5.078, 5.465, 5.259], [3.427, 1.845, 7.616], [9.657, 6.278, 15.284], [10.244, 5.61, 8.931], [3.462, 0.288, 5.449], [4.916, 3.97, 7.572], [6.944, 0.105, 13.332], [6.433, 1.563, 11.402], [9.313, 2.744, 8.747], [3.493, 6.224, 12.856], [0.502, 9.185, 8.187], [0.279, 0.529, 16.892], [4.365, 4.29, 20.981], [1.888, 2.535, 22.739], [4.697, 6.04, 22.793], [9.947, 2.533, 22.794], [1.888, 6.037, 22.74], [5.419, 0.832, 17.035], [9.569, 6.071, 17.302], [3.254, 9.537, 21.266], [7.137, 9.538, 22.738], [5.842, 7.786, 22.368], [0.591, 4.282, 22.369], [4.365, 0.788, 20.982], [1.837, 7.788, 20.78], [0.59, 7.783, 22.368], [2.61, 7.194, 16.952], [8.221, 9.55, 19.1], [0.593, 0.783, 22.369], [8.505, 9.536, 21.266], [2.919, 0.976, 17.12], [2.975, 9.438, 18.875], [9.617, 0.784, 20.981], [4.395, 9.525, 16.997], [7.087, 7.783, 20.781], [1.942, 0.004, 12.794], [1.888, 9.535, 22.739], [0.129, 7.912, 17.042], [7.139, 6.038, 22.741], [5.662, 2.683, 18.717], [8.52, 9.673, 15.05], [4.177, 2.557, 17.368], [3.046, 2.52, 19.115], [5.704, 9.576, 18.789], [1.577, 7.811, 18.665], [1.52, 4.244, 18.636], [3.254, 6.039, 21.266], [5.84, 0.786, 22.369], [4.696, 9.536, 22.793], [7.135, 2.535, 22.738], [6.919, 0.762, 15.351], [9.417, 9.562, 17.411], [9.948, 6.034, 22.791], [1.837, 4.286, 20.783], [2.764, 9.507, 15.634], [8.504, 2.533, 21.267], [8.504, 6.034, 21.266], [4.694, 2.54, 22.794], [0.381, 9.526, 18.934], [0.527, 2.456, 18.744], [2.097, 6.214, 13.671], [9.615, 4.282, 20.982], [8.175, 2.546, 19.125], [3.254, 2.538, 21.266], [7.087, 0.785, 20.782], [7.505, 4.695, 14.628], [5.839, 4.287, 22.37], [6.881, 4.346, 18.772], [7.085, 4.288, 20.783], [5.667, 5.993, 19.032], [1.837, 0.788, 20.781], [9.616, 7.785, 20.979], [6.725, 7.811, 18.659], [2.962, 6.036, 19.196], [3.022, 4.249, 17.185], [6.78, 0.838, 18.728], [5.189, 7.673, 17.235], [4.366, 7.788, 20.98], [9.947, 9.534, 22.793], [1.556, 0.717, 18.648], [0.461, 6.084, 18.848], [4.138, 6.004, 17.581], [8.432, 2.251, 14.886], [7.366, 8.513, 15.451], [1.395, 7.782, 15.16], [8.318, 6.081, 14.664], [8.232, 6.029, 18.98], [5.922, 2.662, 15.548], [0.143, 4.38, 17.085], [2.394, 1.654, 14.712], [2.323, 0.517, 15.715], [7.963, 7.918, 16.992], [9.566, 2.461, 17.01], [6.012, 9.414, 15.625], [0.903, 6.591, 12.601], [7.966, 4.157, 17.007], [8.621, 10.071, 13.481], [8.028, 0.713, 17.126], [8.312, 3.419, 13.857], [9.778, 10.126, 12.495]]}, "structure_after_r2SCAN": {"cell_angstrom": [10.5, 10.5, 28.0], "elements": "Si Si O O O O Si Si O Si Si Si O O Si O O O O O Si Si Si O Si Si O O Si Si O Si O O O O O Si Si O O O O O O O O O O O Si O Si O O O Si O O O Si O O O O O O O O Si Si O O O O O O O O Hf Hf O Hf Hf O O Hf O O Hf Hf O O O Hf O O O O O O O Hf O O Hf Hf Hf Hf O O Hf Hf O O O Hf Hf O O O O O O Hf O O Hf Hf O O O O Hf O O Hf O O O Hf O Hf O Be Y Be O O O O Be O Y O Be O Be O Be O", "tags": "01010001011101111101010101100000111011110001101110110101101000011001101012222211222222211221121212121111111222211221222111212212121221111122111111111111111111111", "positions_angstrom": [[0.085, 1.847, 6.277], [1.076, 8.328, 9.4], [5.733, 1.923, 8.94], [1.85, 4.264, 10.035], [9.48, 2.924, 5.646], [9.494, 8.159, 6.217], [8.336, 3.964, 6.273], [0.77, 9.557, 12.134], [6.788, 7.422, 5.987], [2.932, 3.698, 11.08], [6.892, 2.215, 9.983], [2.829, 1.325, 13.152], [6.843, 3.628, 5.698], [3.558, 7.548, 11.855], [4.829, 8.325, 11.171], [6.978, 3.805, 10.259], [5.667, 4.668, 16.667], [1.462, 9.293, 10.65], [8.656, 5.58, 6.168], [4.758, 6.409, 13.848], [0.212, 9.227, 6.568], [0.343, 4.783, 10.21], [4.4, 2.756, 8.545], [2.485, 2.531, 12.111], [8.275, 7.118, 6.649], [9.117, 6.696, 9.414], [0.754, 8.106, 12.926], [4.267, 8.167, 5.206], [3.259, 9.254, 5.956], [3.869, 7.798, 8.324], [1.657, 8.867, 5.845], [5.261, 3.991, 5.959], [6.515, 5.366, 12.315], [8.287, 6.006, 10.608], [0.372, 5.614, 11.58], [4.216, 2.88, 5.334], [4.93, 9.921, 11.321], [5.704, 0.489, 12.259], [6.784, 3.908, 15.746], [3.975, 3.124, 10.03], [1.594, 2.156, 5.728], [10.28, 0.24, 6.081], [2.362, 7.375, 8.752], [4.832, 7.96, 9.611], [4.477, 1.074, 13.164], [8.092, 7.309, 8.269], [8.3, 1.64, 9.413], [3.626, 4.881, 11.937], [9.923, 3.46, 10.063], [3.715, 9.208, 7.526], [7.677, 4.705, 11.391], [6.126, 7.862, 12.027], [5.203, 6.975, 5.885], [8.6, 3.84, 12.376], [8.313, 3.641, 7.853], [7.329, 7.14, 14.249], [6.215, 6.697, 13.136], [0.012, 2.103, 7.879], [10.151, 7.783, 10.016], [4.516, 6.73, 7.325], [3.172, 1.799, 6.005], [5.078, 5.465, 5.259], [3.427, 1.845, 7.616], [9.686, 6.164, 15.168], [10.258, 5.624, 8.904], [3.462, 0.288, 5.449], [4.916, 3.97, 7.572], [6.954, 0.035, 13.253], [6.452, 1.583, 11.391], [9.313, 2.744, 8.747], [3.502, 6.215, 12.81], [0.502, 9.185, 8.187], [0.297, 0.41, 16.788], [4.422, 4.167, 20.85], [1.945, 2.412, 22.608], [4.754, 5.917, 22.662], [10.004, 2.41, 22.662], [1.945, 5.914, 22.608], [5.438, 0.729, 16.918], [9.625, 5.956, 17.172], [3.311, 9.414, 21.135], [7.194, 9.415, 22.606], [5.899, 7.663, 22.236], [0.647, 4.159, 22.237], [4.421, 0.665, 20.851], [1.894, 7.664, 20.649], [0.646, 7.66, 22.236], [2.669, 7.117, 16.825], [8.269, 9.421, 18.983], [0.65, 0.66, 22.238], [8.562, 9.413, 21.135], [2.946, 0.859, 17.043], [3.026, 9.315, 18.771], [9.674, 0.661, 20.85], [4.444, 9.407, 16.901], [7.144, 7.66, 20.649], [1.934, 0.017, 12.782], [1.945, 9.412, 22.608], [0.17, 7.809, 16.926], [7.196, 5.916, 22.609], [5.698, 2.592, 18.563], [8.556, 9.58, 14.948], [4.194, 2.443, 17.224], [3.095, 2.425, 18.992], [5.757, 9.478, 18.674], [1.622, 7.7, 18.542], [1.569, 4.131, 18.507], [3.31, 5.916, 21.135], [5.896, 0.663, 22.237], [4.753, 9.413, 22.662], [7.192, 2.412, 22.607], [6.932, 0.674, 15.254], [9.441, 9.446, 17.292], [10.004, 5.911, 22.66], [1.894, 4.163, 20.652], [2.834, 9.45, 15.509], [8.561, 2.41, 21.136], [8.561, 5.911, 21.134], [4.751, 2.416, 22.663], [0.419, 9.405, 18.827], [0.571, 2.344, 18.631], [2.105, 6.198, 13.617], [9.672, 4.159, 20.851], [8.215, 2.424, 19.005], [3.311, 2.415, 21.135], [7.144, 0.662, 20.65], [7.549, 4.599, 14.527], [5.896, 4.164, 22.238], [6.916, 4.245, 18.646], [7.141, 4.165, 20.652], [5.7, 5.874, 18.921], [1.894, 0.665, 20.65], [9.672, 7.662, 20.848], [6.77, 7.7, 18.539], [3.008, 5.92, 19.064], [3.064, 4.145, 17.055], [6.806, 0.753, 18.607], [5.237, 7.57, 17.146], [4.422, 7.665, 20.848], [10.004, 9.411, 22.662], [1.575, 0.596, 18.538], [0.508, 5.975, 18.719], [4.184, 5.9, 17.45], [8.456, 2.155, 14.78], [7.411, 8.42, 15.339], [1.447, 7.78, 15.066], [8.348, 5.98, 14.542], [8.28, 5.911, 18.844], [5.939, 2.568, 15.445], [0.189, 4.26, 16.967], [2.484, 1.648, 14.69], [2.414, 0.451, 15.616], [8.0, 7.811, 16.87], [9.606, 2.344, 16.893], [6.061, 9.31, 15.534], [0.907, 6.587, 12.559], [7.998, 4.015, 16.892], [8.638, 10.023, 13.396], [8.053, 0.607, 17.015], [8.353, 3.337, 13.76], [9.786, 10.127, 12.413]]}, "run_times": ["melt and quench of 2 cells with the learned potential PET-MAD, 64 runs (161 atoms): 2,073 to 7,025 s each on 4 vCPUs (AMD EPYC, Intel Xeon).", "r²SCAN relaxation, 128 runs (161 atoms): 112 to 794 s each on 16 vCPUs (AMD EPYC, Intel Xeon).", "HSE06 single point, 4 runs (161 atoms): 350 to 705 s each on 16 vCPUs (AMD EPYC, Intel Xeon)."]}